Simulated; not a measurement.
{"film": "amorphous In₂O₃", "defect": "two H in an oxygen vacancy", "method": "Plane-wave PAW DFT in VASP 6.6.1, with the potentials In_d, Ga_d_GW, Zn, O and H, at 450 eV, in a periodic amorphous cell of about 72 metal atoms, made self-consistent at the one k-point (¼, ¼, ¼). Each run begins with a rough one in PBEsol, which in a charged cell gives a BRMIX warning, as it starts from neutral atoms. Every run is a single point at a structure that r²SCAN relaxed in our DFT code, in a cell that a learned potential had quenched. A defect's structure is a minimum from a search about one site. It needn't be the lowest there, nor its charge the stable one. The cell has one defect for about 100 O, and a uniform background cancels any charge. Its O are matched to the perfect film's by the least movement, which also names any vacant site, and a distance from the defect is from the nearest of that site and its H. r²SCAN and LAK are meta-GGAs, and HSE06 is a screened hybrid. A quadrupole coupling, as NMR sees it, is C_Q = eQV_zz/h, where V_zz is the largest principal value in size of the electric field gradient at the nucleus, with the atoms at rest and no spin. η is that tensor's asymmetry, from 0 to 1, and near 1 the sign of C_Q means little. Q is 2.85783 for ²H, −25.58 for ¹⁷O, 772 for ¹¹⁵In, 107 for ⁷¹Ga and 122 for ⁶⁷Zn, in mb (Pyykkö, Mol. Phys. 116, 1328, 2018), the last good to 8%. The cores are frozen, so their polarisation is left out. The atoms described are any H, any hydroxyl's O, the nearest metal to any H on metal and, where electrons are trapped, the nearby metal or pair of metals whose spheres gain most s electrons in r²SCAN. Beside an H, those must also match the metals that hold the electrons in our DFT code. If that leaves no O or no metal, the most changed one is added, which is that within 4 Å whose 1s level the defect moves most, up or down. In, Ga and Zn count as bonded to O within 2.65, 2.35 and 2.5 Å, and to H within 2.45, 2.2 and 2.25, and H to O within 1.3.", "film's_making": "The film is modelled by 7 cubic, periodic and stoichiometric cells of 180 atoms, with no surface and no hydrogen of their own. A learned potential cooled each from a melt, at 30 K/ps from 1,900 to 700 K, at no pressure. Most compositions were cooled more slowly, but those like this one then tend to crystallise. 5 more of this film's cells were dropped for beginning to crystallise. r²SCAN relaxed the cells to zero pressure, though a cube keeps a shear stress of about 1 GPa, and aged them: it put a vacancy (neutral, and +2) or a proton at each O, or a hydride beside each metal atom, relaxed, undid that and relaxed again, and kept any form that was over 0.04 eV lower with no O–O or metal–metal bond. A wider search can still find lower ones. A sputtered or ALD film isn't made so, and its structure may differ.", "known_errors": "Against PySCF's r²SCAN with all electrons in 11 small molecules, the gradients at In, Ga and Zn were on average 10 to 12% too small with the usual potentials, and 2 to 4% with semicore ones, which free the next s and p shells. With either they were about 4% too small at O, and 3% too large at H. In four cells of amorphous InGaZnO₄, semicore potentials raised In's by 10%, Ga's by 9% and Zn's by 4%. No value here is corrected for that. In five defects' cells with the usual potentials, a cutoff of 600 eV or four k-points moved an element's in r²SCAN by under 1% on average. No larger cell was tried, and no second code has repeated a film.", "lab_check": "Against seven measured couplings of Zn, Ga and O in crystalline oxides and hydroxides, r²SCAN's median miss was 20%, which misses our bar of 15%, LAK's 20% and HSE06's 18%. r²SCAN's were 20 to 26% too small at three Ga, 43% at the one Zn, and up to 17% too large at three O. With semicore potentials, which we tried afterwards, its median miss was 18%. We found none at In or H, or in a film.", "series": "Quadrupole couplings: pairs of H in oxygen vacancies in amorphous In₂O₃", "cell": {"name": "cell 1, site 115", "atoms_with_no_defect": "In72 O108", "side_Å": 13.46, "film's_density_g/cm³": 6.77}, "charge": "0", "hydrogen_is": "two H on metals", "metals_about_the_vacant_site_in_the_perfect_film": "In4", "atoms_within_4_Å_of_the_defect_or_described_below,_by_their_numbers_in_this_cell,_xyz_in_Å": "the vacant site: -0.74 0.40 0.41; H 179: 0.00 0.00 0.00; H 180: -0.50 0.66 2.34; In 38: -1.64 1.98 2.38; In 6: 1.02 1.50 0.56; In 50: 0.29 -1.80 0.59; O 156: -2.63 0.65 3.94; O 157: 0.28 2.34 -1.29; In 37: -0.88 0.90 -2.39; O 147: 1.73 -0.93 2.08; O 129: 0.19 -0.94 -2.60; O 146: -0.96 -2.09 2.22; O 78: -0.13 3.21 1.24; O 124: 2.14 2.13 2.28; O 105: 1.00 -0.29 4.82; O 97: 2.12 -2.18 -0.42; O 166: -2.91 2.59 0.80; In 15: -2.71 -1.40 3.27; In 24: -0.99 0.29 5.45; O 138: 2.98 1.10 -0.15; O 91: -1.17 -2.95 -0.35; O 126: -2.50 2.11 -1.77; In 43: 2.63 0.42 3.43; In 30: 0.54 -2.22 3.67; In 67: -1.43 3.70 -0.57; O 86: -2.20 3.67 3.35; In 3: 2.16 -1.61 -2.46; O 133: -1.37 -1.81 4.90; In 19: 3.59 -0.99 0.67; In 4: -4.23 1.51 -0.52; O 172: -0.31 2.29 5.85; O 117: -4.29 -0.48 -1.09", "about_this_form": ["The perfect film here is a lower form of the cell, to which the search for this defect led.", "The film doesn't go back once this defect is undone, so its changes include a lasting rearrangement."], "nuclei": [{"nucleus": "²H of atom 179", "is": "an H on metal", "neighbours_(and_how_many_O_each_metal_has)": "In at 1.89 Å (4 O), In at 1.92 Å (4 O); nearest O at 2.69 and 2.77 Å", "C_Q_MHz": {"r²SCAN": 0.049, "LAK": 0.051, "HSE06": 0.051}, "η": {"r²SCAN": 0.51, "LAK": 0.5, "HSE06": 0.51}}, {"nucleus": "²H of atom 180", "is": "an H on metal", "neighbours_(and_how_many_O_each_metal_has)": "In at 1.74 Å (4 O); nearest O at 2.66 and 2.75 Å", "C_Q_MHz": {"r²SCAN": 0.052, "LAK": 0.055, "HSE06": 0.052}, "η": {"r²SCAN": 0.24, "LAK": 0.26, "HSE06": 0.24}}, {"nucleus": "¹⁷O of atom 157", "is": "the most changed O within 4 Å", "neighbours_(and_how_many_O_each_metal_has)": "In at 2.15 Å (5 O), In at 2.16 Å (4 O), In at 2.23 Å (5 O), In at 2.30 Å (7 O)", "from_the_defect_Å": 2.69, "in_the_perfect_film": "In at 2.16 Å (6 O), In at 2.17 Å (5 O), In at 2.18 Å (6 O), In at 2.27 Å (7 O)", "moved_from_there_Å": 0.13, "in_the_perfect_film_in_r²SCAN": {"C_Q_MHz": 2.89, "η": 0.71}, "C_Q_MHz": {"r²SCAN": -2.67, "LAK": -2.49, "HSE06": -2.82}, "η": {"r²SCAN": 0.75, "LAK": 0.76, "HSE06": 0.74}}, {"nucleus": "¹¹⁵In of atom 6", "is": "the nearest metal to an H on metal", "neighbours": "O at 2.13, 2.15, 2.16 and 2.17 Å; H at 1.89 Å; nearest metal In at 3.25 Å", "from_the_defect_Å": 1.89, "in_the_perfect_film": "O at 2.12, 2.16, 2.16, 2.19, 2.20 and 2.36 Å; nearest metal In at 3.13 Å", "moved_from_there_Å": 0.09, "in_the_perfect_film_in_r²SCAN": {"C_Q_MHz": -174, "η": 0.52}, "C_Q_MHz": {"r²SCAN": 232, "LAK": 229, "HSE06": 240}, "η": {"r²SCAN": 0.35, "LAK": 0.35, "HSE06": 0.33}}, {"nucleus": "¹¹⁵In of atom 38", "is": "the nearest metal to an H on metal", "neighbours": "O at 2.03, 2.12, 2.26 and 2.27 Å; H at 1.74 Å; nearest metal In at 3.15 Å", "from_the_defect_Å": 1.74, "in_the_perfect_film": "O at 2.09, 2.11, 2.13, 2.15 and 2.29 Å; nearest metal In at 3.13 Å", "moved_from_there_Å": 0.42, "in_the_perfect_film_in_r²SCAN": {"C_Q_MHz": 159, "η": 0.86}, "C_Q_MHz": {"r²SCAN": -465, "LAK": -458, "HSE06": -489}, "η": {"r²SCAN": 0.37, "LAK": 0.37, "HSE06": 0.37}}], "other_atoms_within_4_Å": {"columns": "the atom (and its neighbours), its distance from the defect in Å, C_Q in MHz in the perfect film in r²SCAN, the same here in r²SCAN, LAK and HSE06, and η here in r²SCAN", "rows": ["In 50 (4 O and 1 H, was 5 O) 1.92 180 261 258 278 0.61", "O 156 (In4) 2.66 -1.18 2.08 2.05 2.14 0.43", "In 37 (5 O, was 6 O) 2.70 199 205 203 215 0.53", "O 147 (In4) 2.75 -2.92 3.82 3.57 4.05 0.60", "O 129 (In3) 2.77 4.53 4.28 3.94 4.56 0.55", "O 146 (In4) 2.79 3.21 2.70 -2.43 2.95 0.94", "O 78 (In4) 2.80 -3.26 -2.39 -2.28 -2.47 0.52", "O 124 (In4) 3.02 -1.54 1.75 1.63 1.84 0.75", "O 105 (In4) 3.06 1.95 2.50 2.39 2.58 0.28", "O 97 (In4) 3.06 2.01 1.46 1.39 1.53 0.96", "O 166 (In4) 3.12 1.89 2.00 1.92 2.05 0.87", "In 15 (5 O) 3.16 246 254 251 266 0.47", "In 24 (5 O, was 6 O) 3.18 205 179 177 188 0.33", "O 138 (In4) 3.18 -3.07 -3.22 -3.06 -3.31 0.47", "O 91 (In3) 3.19 5.04 4.82 4.39 5.10 0.04", "O 126 (In4) 3.28 -2.56 -2.18 -2.02 -2.30 0.48", "In 43 (5 O) 3.33 -275 -277 -276 -294 0.61", "In 30 (7 O, was 6 O) 3.34 -283 -233 -232 -245 0.87", "In 67 (7 O) 3.51 95 -52 -52 -55 0.52", "O 86 (In3) 3.60 4.43 5.82 5.41 6.11 0.29", "In 3 (5 O) 3.65 215 223 221 233 0.11", "O 133 (In4) 3.66 -2.92 -3.23 -3.06 -3.37 0.71", "In 19 (6 O) 3.78 172 163 161 170 0.47", "In 4 (5 O) 3.79 197 169 165 179 0.85", "O 172 (In4) 3.88 -2.10 -2.05 -1.85 -2.20 0.41", "O 117 (In3) 3.96 4.91 4.76 4.16 5.11 0.64"]}, "run_times": ["r²SCAN ground state, with core levels and field gradients, in VASP, 2 runs (180 to 181 atoms): 555 to 692 s each on 16 vCPUs (AMD EPYC).", "LAK ground state, with core levels and field gradients, in VASP (181 atoms): 1,208 s on 16 vCPUs (AMD EPYC).", "HSE06 ground state, with core levels and field gradients, in VASP (181 atoms): 2,774 s on 16 vCPUs (AMD EPYC)."]}